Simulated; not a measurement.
{"step": "MoCp(CO)(NO)* → Mo(CO)(NO)* + (Cp)*", "abbreviations": {"Cp": "cyclopentadienyl, C5H5"}, "face": "Mo(321)", "about": "Part of a network of reactions for the thermal atomic layer deposition of Mo on itself. The slab was cut from the crystal at rev-vdW-DF2's lattice (a = 3.149 Å), and is 8.2 Å thick, with its lowest 45% of atoms held. It has narrow (110) terraces, between close-packed steps. In rev-vdW-DF2's tests of this slab with Cl, CO and an adatom, a finer k-mesh than the energies' moved an energy of adsorption by up to 0.02 eV (0.9%), a wider cell (where the site was the same) by 0.010 eV (0.5%), and more held layers by 0.007 eV (0.4%), where the percentages are of those energies' mean size.", "method": "Plane-wave PAW DFT in our DFT code. rev-vdW-DF2 made the structures and vibrations, from starts that learned potentials proposed, and r²SCAN+rVV10, optB88-vdW and RPBE are single points on those structures. optB88-vdW is close kin to rev-vdW-DF2, so their agreement shows little, and RPBE has no dispersion, so it binds large fragments too weakly. A star marks what is adsorbed. Each fragment is alone in its cell on a clean face, where a film that grows is crowded and rough. Energies are electronic, with no zero-point energy unless they say so. The slab is Mo99, with its lowest 45 atoms held, in a cell of 1.67 nm² by 25 Å, with a dipole correction. Its k-mesh is 2×2 shifted for structures and 2×2 shifted for energies, which are extrapolated from a Gaussian smearing of 0.2 eV. Each energy had a search for lower electronic states. rev-vdW-DF2's also tested for a magnet, and the other methods have spin only where it found one. Wavenumbers are with the slab held still, so by the reduced mass the stretch of a bond to one of its atoms is too low, by up to about half where that atom is much the lighter. Reactants and products are each at their lowest found, and apart, from runs that aren't among those timed here. Atoms count as bonded within 1.22 times the sum of their covalent radii plus 0.1 Å, and hollows of different stacking aren't told apart.", "search": "The learned potential PET-MAD began 32 scans, and refined the lowest, which it also tried at 24 other places. Another learned potential climbed from 32 copies of the lowest tops. DFT tried 3 of the lowest paths, and a lower one may exist. Moves between sites and conformers are taken to be faster than the step. One calculator jumped between all these structures, which is the likely cause of any warning on its trajectory's energy.", "known_errors": ["Against 15 barriers of small molecules on Ru, Rh, Ir and NiAl, derived from measurements (three are those of functionals that match molecular beams, one of them RPBE), the mean absolute error was 0.41 eV (46% of the mean size) in rev-vdW-DF2, 0.50 (55%) in r²SCAN+rVV10, 0.35 (39%) in optB88-vdW and 0.16 (18%) in RPBE. On average rev-vdW-DF2 put the 7 from the gas 0.56 eV (77%) too low, the 5 splittings on the surface 0.29 eV (31%) too low and the 3 recombinations 0.28 eV (22%) too high. In rev-vdW-DF2, 29 differences between them of over 0.2 eV (0.87 on average) were 58% off, and 86% had the right sign. So rev-vdW-DF2 missed our pass mark (0.2 eV and 25%, with differences under 50% off and 85% right in sign). RPBE met it. Trends between faces are barely tested. No measured case had a halogen, a precursor or a large ligand, or was on Mo or a silicide.", "In all 26 whole reactions that were checked against tabulated enthalpies (of metal halides, carbonyls and RuO₄), all four methods put the way from the gaseous precursor to the film too far uphill, by a mean 1.6 to 1.9 eV a molecule (47% to 57% of the mean size). Their spread doesn't show this error, and how it's shared among the steps is unknown.", "A random 162 steps were searched again on PET-MAD alone, about three times as hard and from another seed. In rev-vdW-DF2 its top was over 0.1 eV lower (about 14% of a typical barrier) in 24, and that much higher in 11. Only 10 of the lower ones were converged saddles that lead to the products, and those were at most 0.5 eV lower.", "As a test of the program alone, VASP made r²SCAN+rVV10 single points on the same structures for 1099 steps of smaller fragments without spin. Its barriers differed from our DFT code's by a mean 0.004 eV (0.6% of their mean size), and by at most 0.03."], "outcome": "The top is a saddle that was converged on DFT's forces, with a negative curvature along its mode. DFT relaxations from its two sides gave the structures before and after it. Those could stop at 0.05 eV/Å, so either may be a shelf and no true minimum. The saddle's mode hardly changes the reacting Mo–C distance, so it's mainly another motion, such as a turn, a slide or an approach to the slab.", "top_above_the_reactants_eV": {"rev-vdW-DF2": 0.21, "r²SCAN+rVV10": 0.2, "optB88-vdW": 0.31, "RPBE": 0.27, "range": "0.11 eV, 44% of their mean size (0.11 eV without RPBE)"}, "reaction_energy_eV": {"rev-vdW-DF2": -0.57, "r²SCAN+rVV10": -0.64, "optB88-vdW": -0.58, "RPBE": -0.91, "range": "0.34 eV, 50% of their mean size (0.07 eV without RPBE)", "signs": "agree"}, "rates": {"about": "By transition-state theory, at kT/h over the highest in free energy of the top and the two sides, with no tunnelling, diffusion or count of equivalent paths. Where two fragments meet, a constant is per site, and is to be multiplied by both coverages. The adsorbate's atoms vibrate harmonically on a rigid slab, with imaginary modes and those under 50 cm⁻¹ raised to that, which understates the entropy of what is loosely bound.", "°C": [200, 300, 400], "forward": {"rev-vdW-DF2_zero_point_change_to_the_top_eV": -0.17, "rev-vdW-DF2_prefactor_over_the_top_at_300_°C_per_s": "3.0e+12", "log10_rate_constant_per_s": {"rev-vdW-DF2": [11.9, 12.1, 12.2], "r²SCAN+rVV10": [12.1, 12.2, 12.3], "optB88-vdW": [10.9, 11.3, 11.5], "RPBE": [11.2, 11.5, 11.7], "range": [1.2, 0.9, 0.8], "range_without_RPBE": [1.2, 0.9, 0.8]}}, "backward": {"rev-vdW-DF2_zero_point_change_to_the_top_eV": -0.11, "rev-vdW-DF2_prefactor_over_the_top_at_300_°C_per_s": "1.7e+12", "log10_rate_constant_per_s": {"rev-vdW-DF2": [5.1, 6.4, 7.3], "r²SCAN+rVV10": [4.4, 5.9, 6.9], "optB88-vdW": [3.9, 5.4, 6.5], "RPBE": [0.8, 2.8, 4.3], "range": [4.3, 3.6, 3.0], "range_without_RPBE": [1.2, 1.0, 0.8]}}}, "in_rev-vdW-DF2": {"apart": {"MoCp(CO)(NO)*": "Mo to 6 Mo; C to 4 Mo; O to 3 Mo; N to 2 Mo; O to 2 Mo", "Mo(CO)(NO)*": "Mo to 6 Mo; C to 3 Mo; O to 2 Mo; N to 2 Mo; O to 1 Mo", "(Cp)*": "C to 1 Mo (×4); C to 2 Mo"}, "along_the_path": {"before": {"eV_against_the_top_on_the_structures_mesh": -0.22, "parting_Mo1–C8_Å": 2.56, "bonded": "Mo to 6 Mo; C to 1 Mo (×5); C to 3 Mo; O to 1 Mo; N to 2 Mo; O to 2 Mo"}, "top": {"eV_against_the_top_on_the_structures_mesh": 0.0, "parting_Mo1–C8_Å": 3.54, "bonded": "Mo to 6 Mo; C to 2 Mo (×2); C to 3 Mo (×2); C to 1 Mo (×2); O to 2 Mo (×2); N to 2 Mo"}, "after": {"eV_against_the_top_on_the_structures_mesh": -0.02, "parting_Mo1–C8_Å": 3.64, "bonded": "Mo to 6 Mo; C to 2 Mo (×3); C to 1 Mo (×2); C to 3 Mo; O to 2 Mo (×2); N to 2 Mo"}}, "at_the_top": {"bonds_to_the_slab_Å": {"Mo1–Mo(s)": [2.54, 2.57, 2.94, 2.96, 2.96, 3.13], "C2–Mo(s)": [2.28, 2.51], "C4–Mo(s)": [2.52, 2.54, 2.55], "C6–Mo(s)": [2.43, 2.43], "C8–Mo(s)": [2.31], "C10–Mo(s)": [2.26], "C12–Mo(s)": [2.18, 2.37, 2.43], "O13–Mo(s)": [2.14, 2.46], "N14–Mo(s)": [2.08, 2.13], "O15–Mo(s)": [2.09, 2.17]}, "own_bonds_Å": {"C2–C4": 1.49, "C4–C6": 1.47, "C6–C8": 1.44, "C2–C10": 1.46, "C8–C10": 1.43, "Mo1–C12": 2.07, "C12–O13": 1.35, "Mo1–N14": 2.02, "N14–O15": 1.47}, "bader_charge_e": -2.93, "bader_charges_e": {"Mo1": 0.67, "C2": -0.27, "C4": -0.29, "C6": -0.25, "C8": -0.14, "C10": -0.17, "C12": -0.23, "O13": -1.09, "N14": -0.74, "O15": -0.71}, "work_function_eV": {"clean": 4.46, "with_it": 4.18}, "d_band_centre_of_the_bonded_atoms_when_clean_eV": -0.18, "largest_move_of_a_slab_atom_Å": 0.28, "wavenumbers_cm-1": "41i 103 114 135 142 164 187 207 239 259 277 301 326 333 360 410 430 432 436 517 536 598 652 701 743 756 764 832 866 900 908 975 1007 1020 1057 1172 1192 1271 1316 1338 2842 2939 2987 3062 3117", "structure_Å": "Mo1 0.00 0.00 0.80; C2 0.74 -4.72 1.55; H3 1.60 -5.42 1.49; C4 -0.67 -5.21 1.60; H5 -0.91 -6.25 1.89; C6 -1.43 -4.06 2.13; H7 -2.46 -4.10 2.50; C8 -0.51 -3.03 2.56; H9 -0.80 -2.15 3.12; C10 0.83 -3.44 2.25; H11 1.75 -3.00 2.62; C12 -1.51 1.41 1.02; O13 -2.41 2.21 1.62; N14 2.02 0.09 0.81; O15 3.13 -0.56 1.51; Mo(s) -0.35 -1.02 -1.49; Mo(s) 2.06 0.43 -1.25; Mo(s) -0.02 2.08 -0.70; Mo(s) -2.42 0.61 -0.79; Mo(s) 2.15 -1.93 0.14; Mo(s) -0.21 -3.08 0.27; Mo(s) 1.80 -4.74 -0.72; Mo(s) -0.59 -6.14 -0.74; Mo(s) -2.56 -4.54 0.03; Mo(s) -1.92 3.61 0.08; Mo(s) -4.33 2.24 0.08; Mo(s) 4.61 -0.40 0.05"}}, "notes": ["Whatever has over nine atoms other than H is in a wider cell than the rest. Each energy is taken against its own cell's clean slab."], "run_times": ["a search for a fragment's poses with the learned potential PET-MAD (114 atoms): 1,687 s on 16 vCPUs (AMD EPYC).", "a search for a step's saddles with the learned potential PET-MAD (114 atoms): 2,403 s on 16 vCPUs (Intel Xeon).", "rev-vdW-DF2 search for a saddle and its ends in our DFT code, with the learned potential PET-MAD choosing the steps, 2 runs (114 atoms): 2,020 to 3,468 s each on 16 vCPUs (Intel Xeon).", "rev-vdW-DF2 relaxation of a slab in our DFT code (99 atoms): 82 s on 16 vCPUs (AMD EPYC).", "rev-vdW-DF2 single point on a slab in our DFT code, with a search for lower electronic states, 3 runs (99 to 114 atoms): 57 to 800 s each on 16 vCPUs (AMD EPYC, Intel Xeon).", "r²SCAN+rVV10 single point on a slab in our DFT code, with a search for lower electronic states, 2 runs (99 to 114 atoms): 197 to 247 s each on 16 vCPUs (AMD EPYC).", "optB88-vdW single point on a slab in our DFT code, with a search for lower electronic states, 2 runs (99 to 114 atoms): 90 to 286 s each on 16 vCPUs (AMD EPYC, Intel Xeon).", "RPBE single point on a slab in our DFT code, with a search for lower electronic states, 2 runs (99 to 114 atoms): 51 to 178 s each on 16 vCPUs (AMD EPYC, Intel Xeon).", "searches for saddles and their ends with a learned potential, and not DFT (114 atoms): 47 s on one shared H100.", "rev-vdW-DF2 force constants of an adsorbate by finite differences in our DFT code, 3 runs (114 atoms): 1,152 to 3,851 s each on 16 vCPUs (AMD EPYC, Intel Xeon)."]}